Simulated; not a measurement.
{"formula": "Co3Te8", "space_group": "R-3", "property": "relaxed structure and formation energy", "method": {"name": "r²SCAN", "program": "dft", "known_error": "On magnetic metals in our tests, it missed measured formation enthalpies by 0.08 eV per atom and volumes by 2% on average. Its competing phases and elements may have used any of our builds. Put on one zero, their energies agreed within 0.13 meV per atom in nine of ten, but about one magnetic run in fifty ended in another state."}, "notes": ["A learned potential took the relaxation's first steps, and DFT finished it. No distortion of lower symmetry was looked for, except any that an order of spins or orbitals brings, so the crystal may be unstable against one.", "The values with spin–orbit coupling rest on a further run, with no atom moved and the spins started along c. All the others leave it out.", "The hull is built from a list of measured and predicted phases of these elements, in the same method. Most of those were relaxed by a learned potential and then loosely by DFT, which in a few left the potential's cell as it was.", "In our tests the cohesive energies of 22 transition metals missed by 0.4 eV per atom on average, and a compound carries its elements' errors in proportion.", "The states at the Fermi level are averaged over about 0.1 eV.", "A label such as Te1 counts that element's sites, in the structure's order.", "The formation energy is relative to ferromagnetic fcc Co (lower in r²SCAN than its usual form) and trigonal Te.", "r²SCAN can give a metal moments that are too large, or that the real one lacks, and can choose the wrong order."], "caution": "Some of these results are doubtful; see the notes after them.", "values": {"formation_energy_eV_per_atom": -0.098, "energy_above_hull_meV_per_atom": 39, "cohesive_energy_eV_per_atom": 3.04, "band_gap_eV": 0.0, "states_at_fermi_level_per_eV_per_atom": 0.18, "unenhanced_sommerfeld_coefficient_mJ_per_K2_per_mol_of_atoms": 0.43, "density_g_per_cm3": 7.69, "volume_Å3_per_atom": 23.5, "magnetic_order": "ferromagnetic", "kind_of_order_is_decided_in_this_method": false, "net_moment_μB_per_formula_unit": 0.97, "formation_energy_with_spin_orbit_eV_per_atom": -0.092, "band_gap_with_spin_orbit_eV": 0.0, "states_at_fermi_level_with_spin_orbit_per_eV_per_atom": 0.19, "dimensions_of_bonding": 3, "is_polar": false, "nearest_neighbours_Å": {"Co–Te": 2.59}, "neighbours": {"Co": "6 Te (4 at 2.59 and 2 at 2.65 Å) [CoTe₆ octahedron, angles 84 to 96°]", "Te1": "3 Co at 2.65 Å and 1 Te at 2.88 Å", "Te2": "2 Co at 2.59 Å and 1 Te at 2.84 Å"}, "lowest_mixture_of_other_formulas": [{"formula": "CoTe2", "space_group": "Pnnm", "share_of_atoms": 0.818, "formation_energy_eV_per_atom": -0.167, "structure_is_from": "the Materials Project"}, {"formula": "Te", "share_of_atoms": 0.182}], "energy_above_that_mixture_meV_per_atom": 39}, "structure": {"cell": {"a": 9.087, "c": 10.841}, "sites": [["Co", "9d", 0.5, 0, 0.5], ["Te", "6c", 0, 0, 0.1329], ["Te", "18f", 0.0041, 0.2599, 0.6255]], "relaxed_in": "r²SCAN", "before_relaxation": {"source": "a calculated one, made by putting other elements into a structure from the Materials Project or the Crystallography Open Database and relaxing it with the learned potential PET-OMat", "space_group": "R-3", "cell": {"a": 9.065, "c": 10.837}, "sites": [["Co", "9d", 0.5, 0, 0.5], ["Te", "6c", 0, 0, 0.1373], ["Te", "18f", 0.0084, 0.2626, 0.6242]]}}, "notes_on_the_results": {"notes": ["Through its 6 Te, Co shares corners with 8 Co (Co–Te–Co 118 to 119°).", "Another structure of this formula, one built by analogy with a form of Ir₃Te₈, in space group P-1, lies 12 meV per atom above the crystal.", "The relaxed crystal is itself among the listed phases, one built by analogy with a form of Rh₃Te₈.", "The magnetic order is undecided, since the lowest states are too close to rank with confidence.", "It has no gap, as the valence and conduction bands overlap, by at least 0.64 eV.", "With spin–orbit coupling it has no gap, as the valence and conduction bands, of both spins together, overlap by at least 0.57 eV. Without it there is none, as they overlap by at least 0.64 eV. The two overlaps come from different k-points, so a change in them needn't all be the coupling's."]}, "run_times": {"relaxation_and_ground_state": ["r²SCAN single point, 14 runs: from 10 s (11 atoms, 128 k-points, light settings) to 7.5 min (22 atoms, 6×6×6 k-mesh, spin-polarised) on 4 vCPUs, summing to 25 min.", "r²SCAN single point, 2 runs (spin-polarised): 24 s (11 atoms, 432 k-points) and 3.1 min (44 atoms, 108 k-points) on 16 vCPUs (Intel Xeon).", "r²SCAN relaxation (11 atoms, 175 k-points, spin-polarised, 6 steps): 4 s on one H100 GPU.", "r²SCAN relaxation (22 atoms, 80 k-points, spin-polarised, 4 steps): 55 s on 4 vCPUs (AMD EPYC 9R45).", "r²SCAN relaxation (44 atoms, 40 k-points, spin-polarised, 6 steps): 94 s on 16 vCPUs (AMD EPYC).", "r²SCAN single point with band energies, 4 runs (11 atoms, 432 k-points, spin-polarised): from 45 s (bands at 31 k-points) to 90 s (bands at 148 k-points) on 4 vCPUs, summing to 4.4 min.", "r²SCAN single point with band energies (11 atoms, 432 k-points, bands at 41 k-points, spin-polarised): 18 s on 16 vCPUs (AMD EPYC).", "r²SCAN single point with density of states (11 atoms, 81 k-points, 648-point k-mesh for the density of states, spin-polarised): 34 s on 4 vCPUs (Intel Xeon 6975P-C).", "r²SCAN+SOC single point with density of states (11 atoms, 81 k-points, 648-point k-mesh for the density of states): 45 s on 16 vCPUs (AMD EPYC).", "r²SCAN+SOC single point with band energies (11 atoms, 81 k-points, bands at 15 k-points): 2.3 min on 4 vCPUs (Intel Xeon Platinum 8488C).", "Together these used 3.8 vCPU-hours and 4 s of an H100."]}}